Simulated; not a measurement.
{"formula": "TiTa(PO4)3", "space_group": "R3c", "property": "band gap", "method": {"name": "HSE06, without phonons or spin–orbit coupling, but for the values that name the coupling", "program": "dft"}, "notes": ["The change that spin–orbit coupling makes to the gap is from HSE06 made self-consistent with it.", "Coordinates of k are in the reciprocal axes of the conventional cell."], "values": {"band_gap_eV": 4.74, "gap_type": "indirect, but nearly direct", "valence_top_at": "Γ", "conduction_bottom_at": "zone-boundary point k = (0, 0.5, 1)", "least_direct_gap_eV": 4.76, "least_direct_gap_at": "Γ", "band_gap_with_spin_orbit_eV": 4.74, "gap_type_with_spin_orbit": "direct, or nearly so", "least_direct_gap_with_spin_orbit_eV": 4.74}, "structure": {"cell": {"a": 8.615, "c": 22.071}, "sites": [["Ti", "6a", 0, 0, 0.002], ["Ta", "6a", 0, 0, 0.2195], ["P", "18b", 0.0071, 0.2853, 0.1095], ["O", "18b", 0.0341, 0.1984, 0.054], ["O", "18b", 0.0286, 0.2011, 0.7679], ["O", "18b", 0.1656, 0.4698, 0.8327], ["O", "18b", 0.1692, 0.4693, 0.1195]], "relaxed_in": "r²SCAN", "starting_structure": "a calculated one from the Materials Project"}, "ground_state": {"method": "r²SCAN", "program": "dft", "energy_above_hull_meV_per_atom": 0, "band_gap_eV": 3.45, "band_gap_with_spin_orbit_eV": 3.45, "magnetic_order": "none"}, "notes_on_the_results": {"on_the_method": {"known_error": "In our tests on 35 oxides of early transition metals to which it gave over 4 eV, HSE06's gap was always wider than the measured one, mostly an edge of absorption, by 1.0 eV on average."}}, "run_times": {"this_property": ["HSE06 single point with band energies (34 atoms, 16 k-points, bands at 3 k-points): 91 s on 16 vCPUs (AMD EPYC).", "HSE06 single point (34 atoms, 2×2×2 k-mesh): 17 s on 16 vCPUs (AMD EPYC).", "HSE06+SOC single point (34 atoms, 2×2×2 k-mesh): 81 s on 16 vCPUs (AMD EPYC).", "Together these used 50 vCPU-minutes."]}}